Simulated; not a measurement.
{"fragment": "cyclo[CCCCHCHCH]", "formula": "C6H3", "face": "Ti₅Si₃(0001)", "about": "Part of a network of reactions for the thermal atomic layer deposition of Ti5Si3 on itself. The slab was cut from the crystal at rev-vdW-DF2's lattice (a = 7.444, c = 5.105 Å), and is 7.7 Å thick, with its lowest 53% of atoms held and Si and Ti outermost. In rev-vdW-DF2 it had the lowest surface energy of 13 endings of 3 low-index faces that aren't polar, each in its smallest cell, at chemical potentials midway between those of the film's equilibria with its two neighbouring solids. It's a magnet in rev-vdW-DF2, with up to 0.3 μB on an atom, and the learned potentials that proposed its structures take no spin. In rev-vdW-DF2's tests of this slab with Cl, CO and an adatom, a finer k-mesh than the energies' moved an energy of adsorption by up to 0.005 eV (0.2%), and more held layers by 0.08 eV (3.8%), where the percentages are of those energies' mean size. The moments lie in the slab's held underside, and the calculated crystal has none. They vary by a few μB a cell with the method and the k-mesh, at little cost in energy. r²SCAN+rVV10 would make the clean slab a stronger magnet, and 10 meV an atom lower than without spin, but that state isn't used.", "method": "Plane-wave PAW DFT. rev-vdW-DF2 made the structures and vibrations, from starts that learned potentials proposed, and r²SCAN+rVV10, optB88-vdW and RPBE are single points on those structures. optB88-vdW is close kin to rev-vdW-DF2, so their agreement shows little, and RPBE has no dispersion, so it binds large fragments too weakly. A star marks what is adsorbed. Each fragment is alone in its cell on a clean face, where a film that grows is crowded and rough. Energies are electronic, with no zero-point energy unless they say so. The slab is Ti54Si36, with its lowest 48 atoms held, in a cell of 1.44 nm² by 25 Å, with a dipole correction. Its k-mesh is 2×2 shifted for structures and 3×3 shifted for energies, which are extrapolated from a Gaussian smearing of 0.2 eV. Each energy had a search for lower electronic states. rev-vdW-DF2's also tested for a magnet, and the other methods have spin only where it found one. Free molecules and solids were relaxed in rev-vdW-DF2 too, in cells and meshes of their own, and each method has one cutoff for them and the slab. Atoms count as bonded within 1.22 times the sum of their covalent radii plus 0.1 Å, and hollows of different stacking aren't told apart. Wavenumbers are with the slab held still, so by the reduced mass the stretch of a bond to one of its atoms is too low, by up to about half where that atom is much the lighter.", "search": "The learned potential PET-MAD relaxed 112 starts, which were made by docking it at random sites. It then tried 96 changes to the lowest. Another learned potential relaxed 144 more starts. DFT relaxed 2 of the proposed structures.", "known_errors": ["Against 9 binding energies of H, O and small molecules on Ru, Rh and Ir, derived from measurements, the mean absolute error was 0.33 eV (29% of the mean size) in rev-vdW-DF2, 0.49 (43%) in r²SCAN+rVV10, 0.33 (29%) in optB88-vdW and 0.29 (25%) in RPBE. In rev-vdW-DF2, all of them were too strong. RPBE's error is mostly that of NH₃ and two alkanes, which it binds too weakly or not at all. In rev-vdW-DF2, 7 differences between them of over 0.2 eV (0.61 on average) were 25% off, and 100% had the right sign. So rev-vdW-DF2 missed our pass mark (0.2 eV and 25%, with differences under 50% off and 85% right in sign). Trends between faces are barely tested. No measured case had a halogen, a precursor or a large ligand, or was on Mo or a compound.", "A random 75 early fragments were searched again, about three times as hard and from another seed. In rev-vdW-DF2 that found a state over 0.1 eV lower (3% of a mean formation energy) in 6 of them, by at most 0.8 eV. The larger ones among them had had about 50 to 65 starts on PET-MAD, where later ones have 112."], "first_starts_that_became_something_else_on_PET-MAD": {"cyclo[CCCCCHCH]* + H*": 2, "CHCHCHCCC*": 1}, "formation_energy_eV": {"reaction": "6 CH4(g) → cyclo[CCCCHCHCH]* + 10.5 H2(g)", "rev-vdW-DF2": 5.33, "r²SCAN+rVV10": 6.29, "optB88-vdW": 5.45, "RPBE": 7.51, "range": "2.18 eV, 35% of their mean size (0.96 eV without RPBE)", "signs": "agree"}, "in_rev-vdW-DF2": {"bonded": "C to 3 Ti; C to 1 Si and 2 Ti (×2); C to 1 Ti (×3)", "bonds_to_the_slab_Å": {"C1–Ti(s)": [2.1, 2.1, 2.2], "C2–Si(s)": [2.12], "C2–Ti(s)": [2.15, 2.24], "C3–Ti(s)": [2.42], "C5–Ti(s)": [2.47], "C7–Ti(s)": [2.42], "C9–Si(s)": [2.12], "C9–Ti(s)": [2.14, 2.24]}, "own_bonds_Å": {"C1–C2": 1.44, "C2–C3": 1.43, "C3–H4": 1.09, "C3–C5": 1.41, "C5–H6": 1.09, "C5–C7": 1.41, "C7–H8": 1.09, "C1–C9": 1.44, "C7–C9": 1.43}, "bader_charge_e": "not given, as its basins were doubtful", "work_function_eV": {"clean": 4.54, "with_it": 4.3}, "d_band_centre_of_the_bonded_atoms_when_clean_eV": 0.95, "moment_of_the_cell_μB": {"clean": 2.07, "with_it": 1.69}, "largest_move_of_a_slab_atom_Å": 0.32, "wavenumbers_cm-1": "168 176 226 281 349 354 439 466 603 605 628 757 824 897 917 956 1022 1022 1137 1216 1267 1328 1412 1413 3073 3075 3097", "poses_and_their_eV_above_it_on_the_structures_mesh": [["C to 3 Ti; C to 1 Si and 2 Ti (×2); C to 1 Ti (×3)", 0.0], ["C to 3 Ti; C to 1 Ti; C to 1 Si and 2 Ti", 0.51]], "structure_Å": "C1 0.00 0.00 0.98; C2 -1.26 -0.62 1.31; C3 -1.23 -1.79 2.15; H4 -2.16 -2.29 2.43; C5 0.00 -2.36 2.52; H6 0.01 -3.29 3.08; C7 1.24 -1.78 2.15; H8 2.17 -2.28 2.43; C9 1.26 -0.62 1.31; Ti(s) 0.00 -2.01 0.07; Ti(s) -1.50 0.91 -0.18; Ti(s) 1.51 0.91 -0.17; Si(s) -2.57 -1.40 -0.16; Si(s) 2.57 -1.40 -0.16"}, "doubts": ["Some of these results are doubtful; see the notes after them."], "notes_on_the_results": {"doubts": ["It has no spin in r²SCAN+rVV10, which would make the slab a stronger magnet. Its energy includes rev-vdW-DF2's change with spin less the clean slab's, of -0.01 eV.", "It had the program's warning on its electronic state: unconfirmed state."]}, "run_times": ["a search for a fragment's poses with the learned potential PET-MAD (99 atoms): 774 s on 16 vCPUs (Intel Xeon).", "relaxations with a learned potential, and not DFT (99 atoms): 24 s on one shared H100.", "rev-vdW-DF2 relaxation of a slab, 3 runs (90 to 99 atoms): 360 to 611 s each on 16 vCPUs (AMD EPYC).", "rev-vdW-DF2 single point on a slab, with a search for lower electronic states, 5 runs (90 to 99 atoms): 38 to 9,352 s each on 16 vCPUs (AMD EPYC, Intel Xeon).", "r²SCAN+rVV10 single point on a slab, with a search for lower electronic states, 2 runs (90 to 99 atoms): 260 to 334 s each on 16 vCPUs (Intel Xeon).", "optB88-vdW single point on a slab, with a search for lower electronic states, 2 runs (90 to 99 atoms): 889 to 1,649 s each on 16 vCPUs (AMD EPYC).", "RPBE single point on a slab, with a search for lower electronic states, 2 runs (90 to 99 atoms): 1,175 to 2,400 s each on 16 vCPUs (AMD EPYC, Intel Xeon).", "rev-vdW-DF2 force constants of an adsorbate by finite differences in the DFT code, 2 runs (99 atoms): 1,725 to 3,450 s each on 16 vCPUs (Intel Xeon)."]}